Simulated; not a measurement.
{"formula": "MgCdTe2", "space_group": "Pmn2_1", "property": "point defect", "of": {"defect": "interstitial Te"}, "method": {"name": "HSE06 supercell at one k-point, with the atoms held where r²SCAN+rVV10 left them after a search in PBEsol, and corrected for its size", "program": "VASP 6.6.1, with our DFT code for the band gap and the permittivities, and pydefect 0.10.1 for the correction"}, "notes": ["Charges from +2 to −2 were calculated, in a supercell of 48 atoms whose images lie 10.9 Å apart. There, at one mean-value k-point, away from Γ, VASP relaxed 16 defect structures with PBEsol, and then, with r²SCAN+rVV10, the best at each charge that the defect held. A relaxation stops, often at its first step in the second functional, once it is predicted to gain under 4 meV more in the first or 8 meV in the second, and that gain is counted. One that runs out of steps may have up to 50 meV left. The size correction (after Kumagai and Oba) uses a static permittivity of 8.4 to 8.8 by axis.", "Each charge's spin was chosen at a k-point that splits degenerate levels, and in PBEsol unless another came close there, so a higher one may be the true one. Only its likeliest places were calculated, so a lower one may have been missed. Only the nearest neighbours are listed, so longer bonds may be left out.", "The remaining notes are on the crystal's structure and ground state.", "The gap in r²SCAN+rVV10 is typically 20 to 30% too narrow, by our tests.", "With spin–orbit coupling a gap in r²SCAN+rVV10 is usually too narrow, so it needn't be nearer the real one than the gap without."], "caution": "Some of these results are doubtful; see the notes after them.", "structure": {"cell": {"a": 4.587, "b": 7.908, "c": 7.498}, "sites": [["Mg", "2a", 0, 0.0815, 0], ["Cd", "2a", 0, 0.4142, 0.4996], ["Te", "2a", 0, 0.0777, 0.372], ["Te", "2a", 0, 0.4134, 0.8768]], "relaxed_in": "r²SCAN+rVV10", "starting_structure": "a calculated one from the Alexandria database"}, "values": {"host_band_gap_eV": 2.35, "stable_charges": [1, 0, -2], "further_charges_may_be_stable": true, "transition_levels": [{"charges": "+1/0", "above_valence_band_eV": 0.22, "below_conduction_band_eV": 2.13}, {"charges": "0/-2", "above_valence_band_eV": 2.34, "below_conduction_band_eV": 0.01}]}, "ground_state": {"method": "r²SCAN+rVV10", "program": "our DFT code", "energy_above_hull_meV_per_atom": 3, "magnetic_order": "none"}, "notes_on_the_results": {"notes": ["VASP then ran HSE06 on six of the defect's structures and on the perfect cell, with the atoms held. Those are the states that were stable in r²SCAN or might become so, and the hybrid hasn't tested any other charge. The valence-band top is the perfect cell's highest level, moved by r²SCAN's step from its k-point to the true top, and the gap of 2.4 eV is HSE06's by our DFT code. These values leave out spin–orbit coupling, which narrows the ground state's gap by 0.22 eV.", "As the Fermi level rises through the gap, the defect's charge goes from +1 to 0, then −2. (+1/0) lies 0.22 eV above the valence-band top and 2.13 eV below the conduction-band bottom. (0/−2) lies 2.34 eV above the valence-band top and 0.01 eV below the conduction-band bottom. It takes more than one electron at once, but there the charge −1 lies 0.10 eV higher, so near that a negative U isn't shown.", "Counting from the valence-band top, the study from r²SCAN+rVV10's energies, in the same gap, has (+1/0) at 0.26 eV; (0/−2) at 2.25 eV.", "At a charge of −2, it has 3 Mg at 2.78 to 2.83 Å, 3 Cd at 3.06 to 3.33 Å and 1 Te at 3.39 Å, and one Te atom has moved 0.9 Å away from it. At a charge of 0, it has 3 Mg at 2.72 to 2.91 Å and 1 Te at 2.81 Å, and one Te atom has moved 1.6 Å away from it. At a charge of +1, with one unpaired electron and 62% of the atoms' spin on two Te, it has 1 Te at 2.76 Å and 3 Mg at 2.80 to 3.03 Å, and one Te atom has moved 1.5 Å away from it.", "That near the conduction-band bottom, and at so high a charge, (0/−2) may not lie in the gap at all, given the error of the correction for the cell's size.", "Another form of this crystal is 1 meV per atom lower, so this one may be unstable to a distortion that this supercell can't hold."], "on_the_method": {"known_error": "This sort of defect wasn't checked systematically, but donors' levels deeper than 0.1 eV were 0.3 eV from measured ones on average, and anion vacancies' 0.5 eV."}}, "run_times": {"this_property": ["Our DFT code, r²SCAN single point, 2 runs (8 atoms): 7 s (45 k-points) and 14 s (144 k-points) on 4 vCPUs (AMD EPYC).", "Our DFT code, r²SCAN single point with band energies, 2 runs (8 atoms, 45 k-points): 6 s (bands at 4 k-points) and 11 s (bands at 48 k-points) on 4 vCPUs (AMD EPYC).", "Our DFT code, HSE06 single point with band energies (8 atoms, 45 k-points, bands at 2 k-points): 65 s on 16 vCPUs (AMD EPYC).", "Our DFT code, r²SCAN single point with band energies (8 atoms, 72 k-points, bands at 4 k-points): 13 s on 4 vCPUs (AMD EPYC).", "Our DFT code, r²SCAN DFPT Γ-point phonons, permittivity and Born charges with their ground state (8 atoms, 54 k-points, further k-points of its own for the field's response): 58 s on 16 vCPUs (AMD EPYC).", "pydefect, finite-size charge corrections, 27 runs: 2 to 3 s each on 4 vCPUs (AMD EPYC), summing to 70 s.", "Its runs, timed or not, include those on the perfect crystal, and the semilocal search for the defect's structures."]}}